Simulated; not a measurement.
{"formula": "TiRh2Cd", "space_group": "P4/mmm", "property": "Bader charges", "method": {"name": "r²SCAN, with Bader's analysis of the density", "program": "our DFT code", "known_error": "In our tests on over 100 crystals, our DFT code's and VASP's mean charges of an element differed by 0.01 e in the median, and by about 0.3 e at most, in perchlorates, where our DFT code's match a calculation with all the electrons."}, "notes": ["A Bader charge is not an oxidation state: in a salt it's usually smaller, and in an alloy it also counts how the atoms share the space.", "Our own script averages the atoms' charges, and gives any maximum of the density on a bond between two like atoms of a non-metal or metalloid to those atoms.", "Electrons between the atoms, as in an electride, count as an atom's unless the density has a maximum there."], "values": {"mean_charges_e": {"Ti": 1.55, "Rh": -0.92, "Cd": 0.28}, "mean_basin_volumes_Å3": {"Ti": 9.0, "Rh": 18.5, "Cd": 15.8}}, "structure": {"cell": {"a": 3.112, "c": 6.384}, "sites": [["Ti", "1a", 0, 0, 0], ["Rh", "2h", 0.5, 0.5, 0.223], ["Cd", "1b", 0, 0, 0.5]], "relaxed_in": "r²SCAN", "starting_structure": "a calculated one from the Open Quantum Materials Database"}, "ground_state": {"method": "r²SCAN", "program": "our DFT code", "energy_above_hull_meV_per_atom": 0, "magnetic_order": "none"}, "run_times": {"this_property": ["Our DFT code, r²SCAN single point with Bader charges (4 atoms, 3,388 k-points): 19 s on 4 vCPUs (Intel Xeon)."]}}